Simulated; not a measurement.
{"reaction": "Ir(Me-amd)3 + H2O → Ir(OH)(Me-amd)2 + HMe-amd", "what": "Exchange of Me-amd in tris(N,N'-dimethylacetamidinato)iridium with H2O, in the gas", "ligands": {"Me-amd": "N,N'-dimethylacetamidinato", "OH": "hydroxo"}, "about": "Each species is calculated as one uncharged molecule in vacuum, in its lowest form found, whatever its form in a real solid, liquid or vapour. Molecules are chosen to fill series, and some have never been made.", "series": ["Exchange of Me-amd in M(Me-amd)3 with H2O, in the gas", "Exchange of X in IrX3 with H2O, in the gas"], "method": {"program": "The DFT code, in Gaussian basis sets, with all electrons and scalar relativity (X2C).", "structures": "Shapes, conformers and spins were searched with the learned potential OrbMol-v2. The lowest few of each spin were then relaxed in PBE0-D3(BJ), which also gave the harmonic vibrations. That used x2c-TZVPPall on C and H, and the energies' basis on other atoms.", "energies": "Single points on those structures, each with a search for lower electronic states, in x2c-TZVPPall (quadruple zeta from K on) with added diffuse functions, and with no counterpoise correction. Open shells are unrestricted, and so is a singlet where that lowers it. Each species has the spin that is lowest in ωB97M-V, which is the main method. ωB97M(2) is a double hybrid. Its second-order term can fail badly for a partly filled d shell, above all in the first row.", "thermal_terms": "An ideal gas at 1 bar, of rigid rotors with PBE0-D3(BJ)'s unscaled harmonic vibrations. The entropy of modes under about 100 cm⁻¹ is damped by Grimme's formula. Only one conformer counts, so entropies and free energies of floppy molecules are rough. All the methods share these terms, and the spin–orbit shift.", "charges_and_bond_orders": "Intrinsic charges and spin populations come from the DFT code's own form of intrinsic atomic orbitals, and bond orders are Wiberg–Mayer indices in similar orbitals.", "spin_orbit_coupling": "Its shift is that of self-consistent two-component PBE0, in a triple-zeta basis with spin–orbit core potentials on heavy atoms. A light degenerate radical has its first-order lowering instead, and a free F, Cl or Br atom has its hydride's shift plus that lowering (an atom's from the DFT code's built-in PBE atom)."}, "check_against_measurements": "This reaction counts as unchecked, as the check had too few cases like it. On 30 measured exchange enthalpies (nearly all the mean, per ligand, of replacing all of a centre's halides, methyls or hydrides with HF or water), ωB97M-V is off by a mean of 5 kJ/mol (11%), and passes the marks that were set beforehand.", "check_of_the_search": "Of 139 random reactions that were searched again, with 2.5 times the effort and other random starts, 0 of 263 species and 2 of 32 saddles came out over 4 kJ/mol lower. The largest fall in a barrier was 41 kJ/mol (13%). The reaction enthalpies moved by a mean of 0.1 kJ/mol (0.04%). That leaves out 1 whose repeat hadn't ended.", "products_less_reactants": {"enthalpy_at_298_K_kJ_per_mol": {"ωB97M-V": 115.9, "PBE0-D3(BJ)": 116.8, "r²SCAN-D4": 97.6, "ωB97M(2)": 120.7}, "agreement": "The 4 values agree on its sign. They span 23 kJ/mol, or 20% of ωB97M-V's.", "its_parts_kJ_per_mol": {"ωB97M-V electronic energy": 111.8, "spin–orbit shift": -0.2, "PBE0-D3(BJ) zero-point energy": 12.0, "heating to 298 K": -7.7}, "PBE0-D3(BJ)_entropy_at_298_K_J_per_mol_K": 23, "ωB97M-V_Gibbs_energy_at_1_bar_kJ_per_mol": {"298 K": 109, "500 K": 100, "700 K": 89}, "D3(BJ)_dispersion's_part_of_PBE0's_value_kJ_per_mol": 23.7}, "barrier": {"path": "One step, in the reactant's spin, in which one molecule of the co-reactant binds to the centre, and passes a hydrogen to the leaving ligand's donor atom. No other mechanism was searched, and one may be faster. Any complex of the two reactants isn't calculated here. Where a Lewis acid meets a base such as NH3 or H2O, the barrier from their complex can be higher by 100 kJ/mol or more.", "search": "It's the lowest found in 32 tries with the learned potential OrbMol-v2, refined in PBE0-D3(BJ). Only the potential's own saddle, which lies close by, was followed downhill to both sides.", "check_against_measurements": "This kind of step is unchecked, as the check had no such case. A check on 9 measured activation energies (of β-hydride elimination from alkyls of B, Al and Ga, and of the decay of SiH4, Si2H6 and GeH4) missed its marks, as only 5 gave a saddle in PBE0. With ωB97M-V added for such saddles, 9 of the same cases give one, and ωB97M-V is off by a mean of 10 kJ/mol (6.3%), and most on Si2H6, whose saddle lies under its products. Its changes between like molecules are 83% off, and too few are clear for a verdict.", "notes": ["In enthalpy the saddle lies below the separate products, so parting those takes more than this barrier."], "from_the_separate_reactants_to_the_saddle_without_tunnelling": {"enthalpy_at_298_K_kJ_per_mol": {"ωB97M-V": 51.1, "PBE0-D3(BJ)": 56.2, "r²SCAN-D4": 44.5, "ωB97M(2)": 57.2}, "agreement": "The 4 values agree on its sign. They span 13 kJ/mol, or 25% of ωB97M-V's.", "its_parts_kJ_per_mol": {"ωB97M-V electronic energy": 50.7, "spin–orbit shift": -3.0, "PBE0-D3(BJ) zero-point energy": 10.8, "heating to 298 K": -7.4}, "PBE0-D3(BJ)_entropy_at_298_K_J_per_mol_K": -175, "ωB97M-V_Gibbs_energy_at_1_bar_kJ_per_mol": {"298 K": 103, "500 K": 137, "700 K": 169}, "D3(BJ)_dispersion's_part_of_PBE0's_value_kJ_per_mol": -12.6}, "saddle_in_PBE0-D3(BJ)": {"imaginary_wavenumber_cm⁻¹": 158, "breaking": [{"bond": "O–H", "length_Å": 1.0, "order": 0.67}, {"bond": "Ir–N", "length_Å": 2.802, "order": 0.08}], "forming": [{"bond": "N–H", "length_Å": 1.671, "order": 0.18}, {"bond": "Ir–O", "length_Å": 2.859, "order": 0.08}], "moving_hydrogen's_intrinsic_charge_e": 0.35, "centre's_intrinsic_charge_e": 1.0, "atoms_Å": "Ir 0.000 0.000 0.000; C 3.167 2.240 -1.541; N 1.898 1.613 -1.283; C 1.179 1.172 -2.289; C 1.583 1.428 -3.712; N 0.101 0.464 -1.990; C -0.817 -0.001 -2.993; H 3.890 1.574 -2.034; H 3.611 2.545 -0.592; H 3.090 3.144 -2.163; H 2.564 0.984 -3.901; H 0.880 1.018 -4.431; H 1.683 2.500 -3.893; H -0.388 -0.779 -3.639; H -1.680 -0.441 -2.496; H -1.187 0.804 -3.638; C -0.038 -0.122 3.230; N 0.327 -0.636 1.946; C 1.520 -1.138 1.657; C 2.526 -1.594 2.656; N 1.673 -1.101 0.346; C 2.751 -1.606 -0.437; H 0.320 0.905 3.368; H -1.126 -0.115 3.324; H 0.359 -0.735 4.046; H 3.254 -2.270 2.213; H 3.061 -0.732 3.062; H 2.037 -2.106 3.486; H 2.401 -2.376 -1.134; H 3.188 -0.799 -1.031; H 3.543 -2.041 0.178; C -2.470 2.151 0.114; N -1.889 0.852 0.048; C -2.499 -0.307 0.017; C -3.957 -0.586 0.123; N -1.547 -1.225 -0.131; C -1.617 -2.624 0.139; H -3.561 2.124 0.050; H -2.206 2.648 1.054; H -2.097 2.776 -0.703; H -4.543 0.263 -0.226; H -4.226 -1.458 -0.472; H -4.238 -0.786 1.161; H -1.020 -3.176 -0.590; H -2.649 -2.980 0.075; H -1.232 -2.857 1.137; O 1.323 2.202 1.254; H 1.522 2.050 0.286; H 0.624 2.858 1.261"}}, "rates": {"method": "Transition-state theory for this one path, with no tunnelling or recrossing, for a free precursor molecule in 100 Pa of the co-reactant. It's capped where the step or its reverse would outrun the collisions of hard spheres 5 Å across. Where the two bind by over about 90 kJ/mol, most of the precursor can be held as their complex, and reacts more slowly than this. It's the forward rate alone, in the high-pressure limit, so a small molecule at a reactor's pressure can be far slower, and a surface far faster. The rates aren't checked against measurements, and an error of 10 kJ/mol changes one 8-fold at 300 °C. The methods share their entropies, whose error can be tenfold too, and isn't in the spread.", "200 °C": {"log10_of_the_rate_per_s": {"ωB97M-V": -4.6, "PBE0-D3(BJ)": -5.2, "r²SCAN-D4": -3.9, "ωB97M(2)": -5.3}, "spread_across_methods_in_powers_of_ten": 1.4, "in_ωB97M-V": {"set_by": "the saddle", "ΔH_kJ_per_mol": 51, "log10_of_the_prefactor_of_exp(−ΔH/RT)_per_s": 1.0}}, "300 °C": {"log10_of_the_rate_per_s": {"ωB97M-V": -3.5, "PBE0-D3(BJ)": -3.9, "r²SCAN-D4": -2.9, "ωB97M(2)": -4.0}, "spread_across_methods_in_powers_of_ten": 1.2, "in_ωB97M-V": {"set_by": "the saddle", "ΔH_kJ_per_mol": 51, "log10_of_the_prefactor_of_exp(−ΔH/RT)_per_s": 1.2}}, "400 °C": {"log10_of_the_rate_per_s": {"ωB97M-V": -2.7, "PBE0-D3(BJ)": -3.1, "r²SCAN-D4": -2.1, "ωB97M(2)": -3.1}, "spread_across_methods_in_powers_of_ten": 1.0, "in_ωB97M-V": {"set_by": "the saddle", "ΔH_kJ_per_mol": 52, "log10_of_the_prefactor_of_exp(−ΔH/RT)_per_s": 1.3}}}, "species": [{"species": "Ir(Me-amd)3", "name": "tris(N,N'-dimethylacetamidinato)iridium", "formula": "C12H27IrN6", "spin": "singlet", "spins_tried": ["singlet", "triplet", "quintet"], "starts_relaxed": {"by the learned potential": 50, "by DFT, until clearly higher": 5}, "in_PBE0-D3(BJ)": {"bonds_to_the_centre": [{"ligand": "Me-amd", "count": 3, "binds": "by 2 of its 2 possible donor atoms", "distances_Å": {"Ir–N": [2.06, 2.06]}, "sum_of_those_bonds'_orders": 0.94, "ligand's_intrinsic_charge_e": -0.33}], "angles_degrees": {"N–Ir–N": [62, 87, 88, 105, 106, 164, 165]}, "centre's_charge_e": {"intrinsic": 0.98, "Bader": 1.29}, "dipole_moment_D": 0.21, "highest_filled_level_eV": -4.23, "orbital_gap_eV": 3.97, "zero_point_energy_kJ_per_mol": 1034.3, "entropy_at_298_K_J_per_mol_K": 745, "strongest_harmonic_infrared_bands_[cm⁻¹,km/mol]": [[1434, 236], [1631, 653], [2996, 680], [3043, 183], [3083, 237]], "atoms_Å": "Ir 0.000 0.000 0.000; C 2.272 2.289 -0.389; N 1.174 1.488 -0.809; C 0.735 1.324 -2.044; C 1.206 2.085 -3.238; N -0.172 0.365 -2.020; C -1.004 -0.102 -3.075; H 3.116 1.669 -0.060; H 1.988 2.919 0.460; H 2.633 2.946 -1.187; H 2.219 1.781 -3.514; H 0.559 1.917 -4.096; H 1.227 3.156 -3.029; H -0.843 -1.171 -3.254; H -2.062 0.025 -2.820; H -0.824 0.423 -4.018; C 0.308 -0.004 3.236; N 0.713 -0.312 1.908; C 1.737 -1.056 1.530; C 2.723 -1.710 2.439; N 1.715 -1.124 0.212; C 2.577 -1.860 -0.648; H 0.275 1.080 3.395; H -0.699 -0.387 3.437; H 0.979 -0.433 3.986; H 3.639 -1.962 1.908; H 2.981 -1.052 3.269; H 2.313 -2.633 2.859; H 2.055 -2.709 -1.107; H 2.933 -1.224 -1.465; H 3.455 -2.253 -0.126; C -1.741 -2.635 0.780; N -1.562 -1.255 0.483; C -2.469 -0.297 0.538; C -3.905 -0.476 0.902; N -1.869 0.837 0.228; C -2.412 2.152 0.218; H -2.772 -2.869 1.060; H -1.476 -3.262 -0.080; H -1.095 -2.943 1.611; H -4.022 -0.578 1.983; H -4.501 0.376 0.578; H -4.314 -1.373 0.437; H -2.026 2.752 1.052; H -3.505 2.155 0.285; H -2.134 2.670 -0.705"}}, {"species": "H2O", "name": "water", "formula": "H2O", "smiles": "O", "spin": "singlet"}, {"species": "Ir(OH)(Me-amd)2", "name": "bis(N,N'-dimethylacetamidinato)(hydroxo)iridium", "formula": "C8H19IrN4O", "spin": "singlet", "spins_tried": ["singlet", "triplet", "quintet"], "starts_relaxed": {"by the learned potential": 54, "by DFT, until clearly higher": 7}, "in_PBE0-D3(BJ)": {"bonds_to_the_centre": [{"ligand": "OH", "count": 1, "distances_Å": {"Ir–O": 1.912}, "bond_order": 0.71, "relaxed_force_constant_N_per_m": 336, "ligand's_intrinsic_charge_e": -0.48}, {"ligand": "Me-amd", "count": 1, "binds": "by 2 of its 2 possible donor atoms", "distances_Å": {"Ir–N": [2.037, 2.038]}, "sum_of_those_bonds'_orders": 1.07, "ligand's_intrinsic_charge_e": -0.21}, {"ligand": "Me-amd", "count": 1, "binds": "by 2 of its 2 possible donor atoms", "distances_Å": {"Ir–N": [2.027, 2.058]}, "sum_of_those_bonds'_orders": 1.06, "ligand's_intrinsic_charge_e": -0.23}], "angles_degrees": {"N–Ir–N": [62, 79, 114, 115, 176], "N–Ir–O": [90, 94, 140, 141]}, "centre's_charge_e": {"intrinsic": 0.92, "Bader": 1.22}, "dipole_moment_D": 3.3, "highest_filled_level_eV": -4.92, "orbital_gap_eV": 4.54, "zero_point_energy_kJ_per_mol": 730.3, "entropy_at_298_K_J_per_mol_K": 596, "strongest_harmonic_infrared_bands_[cm⁻¹,km/mol]": [[1598, 166], [1622, 132], [1633, 142], [1650, 142], [3011, 192]], "atoms_Å": "Ir 0.000 0.000 0.000; O -0.433 -1.823 0.380; H -0.631 -1.961 1.308; C -0.858 -1.286 -2.818; N -0.774 -0.222 -1.872; C -1.236 1.003 -1.969; C -2.105 1.568 -3.037; N -0.805 1.647 -0.890; C -1.376 2.826 -0.327; H -1.656 -1.125 -3.549; H 0.086 -1.416 -3.360; H -1.063 -2.217 -2.287; H -3.159 1.505 -2.752; H -1.868 2.618 -3.211; H -1.975 1.027 -3.973; H -0.618 3.352 0.257; H -2.217 2.599 0.342; H -1.736 3.506 -1.105; C 2.482 1.739 -0.861; N 1.550 1.301 0.124; C 1.752 1.164 1.424; C 2.863 1.772 2.206; N 0.799 0.365 1.861; C 0.470 0.075 3.218; H 3.192 2.463 -0.448; H 1.942 2.221 -1.678; H 3.055 0.904 -1.283; H 3.725 1.101 2.237; H 3.183 2.710 1.753; H 2.558 1.975 3.231; H -0.497 0.511 3.494; H 1.224 0.450 3.915; H 0.397 -1.006 3.375"}}, {"species": "HMe-amd", "name": "N,N'-dimethylacetamidine", "formula": "C4H10N2", "smiles": "CN=C(C)NC", "spin": "singlet"}], "run_times": ["search over shapes, conformers and spins, with the learned potential OrbMol-v2, 4 runs (3 to 46 atoms): 13 to 1,239 s each on 4 vCPUs (AMD EPYC).", "PBE0-D3(BJ) relaxations and vibrations, in the DFT code (46 atoms): 1,608 s on 32 vCPUs (AMD EPYC).", "single points in four functionals, with PBE0's charges and bond orders, in the DFT code, 2 runs (46 to 49 atoms): 490 to 779 s each on 32 vCPUs (AMD EPYC).", "PBE0-D3(BJ) relaxations and vibrations, in the DFT code, 2 runs (3 to 16 atoms): 7 to 44 s each on 4 vCPUs (AMD EPYC).", "single points in four functionals, with PBE0's charges and bond orders, in the DFT code, 2 runs (3 to 16 atoms): 13 to 51 s each on 4 vCPUs (AMD EPYC).", "PBE0-D3(BJ) relaxations and vibrations, in the DFT code (33 atoms): 2,412 s on 16 vCPUs (AMD EPYC).", "single points in four functionals, with PBE0's charges and bond orders, in the DFT code (33 atoms): 535 s on 16 vCPUs (AMD EPYC).", "PBE0 single points without and with spin–orbit coupling, in the DFT code, 3 runs (33 to 49 atoms): 52 to 102 s each on 16 vCPUs (AMD EPYC).", "PBE0 single points without and with spin–orbit coupling, in the DFT code, 2 runs (3 to 16 atoms): 3 to 6 s each on 4 vCPUs (AMD EPYC).", "search for the saddle point, with the learned potential OrbMol-v2 (49 atoms): 2,641 s on 4 vCPUs (AMD EPYC).", "PBE0-D3(BJ) saddle search and vibrations, in the DFT code (49 atoms): 943 s on 32 vCPUs (AMD EPYC)."]}